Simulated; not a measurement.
{"formula": "RbBiCo2Cl8", "space_group": "R-3", "property": "orbital make-up of the electronic states", "method": {"name": "r²SCAN+U+rVV10 (U = 2.3 eV on Co), with Löwdin's projections of the states", "program": "our DFT code", "known_error": "In our tests on eleven compounds of Cr to Ni, VASP's U, which acts on other orbitals than our DFT code's, gave the d states 1 to 9 points more of the valence edge, in one made the lowest empty state another band's, and moved the d states' centre up by up to 0.4 eV and the anion's p down by up to 0.6 in the five where those were compared, while another choice of orbitals often changes a share by 10 to 60% of itself."}, "notes": ["Our DFT code projects the states on free atoms' orbitals, made orthogonal by Löwdin's method, and our own script averages over energy, so counts and shares are approximate.", "A shell's centre is the mean energy of the middle 80% of its filled states, over all its element's atoms, and its marks are the means around their 10% and 90% points. Its count includes its share of the bonds, so a formally empty shell has one too.", "Energies are from the valence-band top, and states are counted down to −12 eV, or −17 for Rb 4p, Bi 6s, Bi 6p and Cl 3p. A shell may have gaps between its marks, so its centre is a mean and needn't be a level. Weight in a distant band can pull a mark far out, and the centre too.", "The U lowers the filled states of the shell that it acts on and raises the empty ones, so these figures depend on its size.", "The shares of the highest filled and the lowest empty state are means over any states that are degenerate with them. Those within 0.3 eV can differ, since a flatter band nearby can outweigh that state.", "The rest of the states lies in shells that aren't named, such as most elements' outer s, or in no orbital, as between the atoms. Most metals' empty p shells aren't projected on, so their neighbours' counts and shares take in part of that weight.", "These states are calculated without spin–orbit coupling, which would split Bi 6p and Rb 4p.", "The remaining notes are on the crystal's structure and ground state.", "In our tests on five chlorides and bromides, the gap in r²SCAN with a U was up to 1.5 eV too narrow.", "With spin–orbit coupling a gap in r²SCAN+U+rVV10 is usually too narrow, so it needn't be nearer the real one than the gap without.", "r²SCAN+U+rVV10 can choose the wrong magnetic order, or give one to a crystal that really has none."], "caution": "The crystal's structure or ground state is in some doubt; see the notes after the results.", "values": {"filled_shells": {"Rb 4p": {"electrons_per_atom": 6.0, "centre_eV": -9.06, "lower_mark_eV": -9.1, "upper_mark_eV": -9.0}, "Bi 6s": {"electrons_per_atom": 2.0, "centre_eV": -9.4, "lower_mark_eV": -13.2, "upper_mark_eV": -1.9}, "Bi 6p": {"electrons_per_atom": 1.8, "centre_eV": null, "lower_mark_eV": null, "upper_mark_eV": -2.2}, "Co 3d": {"electrons_per_atom": 7.2, "centre_eV": -3.02, "lower_mark_eV": -4.9, "upper_mark_eV": -0.6}, "Cl 3p": {"electrons_per_atom": 5.6, "centre_eV": -2.07, "lower_mark_eV": -4.2, "upper_mark_eV": -0.5}}, "shares_within_0.3_eV_of_the_valence_band_top_percent": {"Cl 3p": 73, "Co 3d": 24, "Bi 6s": 1, "the rest": 1}, "shares_within_0.3_eV_of_the_conduction_band_bottom_percent": {"Co 3d": 69, "Bi 6p": 12, "Cl 3p": 11, "the rest": 8}, "shares_of_the_highest_filled_state_percent": {"Cl 3p": 82, "Co 3d": 17, "the rest": 1}, "shares_of_the_lowest_empty_state_percent": {"Co 3d": 67, "Bi 6p": 13, "Cl 3p": 11, "the rest": 9}}, "structure": {"cell": {"a": 6.391, "c": 27.265}, "sites": [["Rb", "3a", 0, 0, 0], ["Bi", "3b", 0, 0, 0.5], ["Co", "6c", 0, 0, 0.2523], ["Cl", "6c", 0, 0, 0.333], ["Cl", "18f", 0.0162, 0.3564, 0.5574]], "relaxed_in": "r²SCAN+U+rVV10 (U = 2.3 eV on Co)", "starting_structure": "a calculated one from the Alexandria database"}, "ground_state": {"method": "r²SCAN+U+rVV10", "program": "our DFT code", "energy_above_hull_meV_per_atom": 64, "magnetic_order": "antiferromagnetic"}, "notes_on_the_results": {"notes": ["Part of Bi 6p lies far down, among the s bands, which pull its lower mark down to −14.7 eV, and can pull its centre too, which comes out at −5.27 eV, so neither is given as a value.", "The highest energy at which Rb 4p holds most of the states is −8.98 eV, and the next band begins 4.00 eV above that.", "The remaining notes are on the crystal's structure and ground state.", "The electrons with a U may settle in several states, and this is the lowest that a search found in this cell."]}, "run_times": {"this_property": ["Our DFT code, r²SCAN+U+rVV10 single point with density of states (12 atoms, 5×5×5 k-mesh, 10×10×10 k-mesh for the density of states, spin-polarised): 2.8 min on 16 vCPUs (Intel Xeon)."]}}